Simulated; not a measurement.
{"formula": "CaPtAl", "space_group": "Pnma", "property": "dilute substitutional solute", "of": {"solute": "Au"}, "method": {"name": "r²SCAN supercell, relaxed in a fixed cell and corrected for its strain", "program": "dft", "known_error": "In pure non-magnetic metals, plain r²SCAN missed 22 measured heats of solution by 0.13 eV on average and up to 0.5, 32 changes of volume by 0.6 Å³ and up to 3.8, with transition metals' the worst, and 18 bindings with a vacancy by 0.07 eV and up to 0.2, and all three heats at saturation were 0.3 to 0.7 eV too high; no compound was checked."}, "notes": ["One atom of Au took the place of one of Pt or Al or Ca in a supercell of 48 atoms that repeats every 10.6 Å, and the atoms were relaxed in the fixed cell. Each of three unlike sites was calculated.", "The values leave out spin–orbit coupling."], "caution": "The crystal's structure or ground state is in some doubt; see the notes after the results.", "structure": {"cell": {"a": 7.142, "b": 4.278, "c": 7.814}, "sites": [["Ca", "4c", 0.0246, 0.25, 0.1754], ["Pt", "4c", 0.2866, 0.25, 0.8802], ["Al", "4c", 0.1409, 0.25, 0.5627]], "relaxed_in": "r²SCAN", "starting_structure": "a measured one from the Crystallography Open Database"}, "values": {"replaces": "Pt", "heat_of_solution_from_its_element_eV": -1.49, "chemical_potential_of_the_replaced_atom_for_that_heat_from_its_element_eV": -2.37, "heat_of_solution_at_saturation_eV": 0.1, "change_of_volume_Å3_per_solute_atom": 4.5}, "ground_state": {"method": "r²SCAN", "program": "dft", "energy_above_hull_meV_per_atom": 0, "magnetic_order": "none"}, "notes_on_the_results": {"notes": ["Its heat of solution on Pt is −1.49 eV, counted from fcc Au (space group Fm-3m), so dissolving it gives off heat. That is for the growth of the host that favours the solute most, with a chemical potential, counted from the element at 0 K, of −2.37 eV for Pt, in equilibrium with solid Ca₅Pt₂ from the Materials Project and solid Ca₂PtAl₃ from Alexandria. The heat would be −0.36 eV on Al and 0.55 eV on Ca, in the growth that favours each. So those differences needn't be site preferences. The Au prefers the site of Pt to that of Al by 1.26 eV where the host is grown poorest in Pt, the site of Pt to that of Al by 0.91 eV where it is poorest in Al, and the site of Pt to that of Al by 0.41 eV where it is poorest in Ca. At saturation the heat on Pt is 0.10 eV, with chemical potentials, counted from the elements at 0 K, of −1.08 eV for Au and −1.86 eV for Pt, in equilibrium with solid CaPtAl₂ (structure by analogy) and solid CaAu from the Materials Project. That heat depends on how stable solid CaPtAl₂ really is, for which only a predicted structure was used. The higher the heat at saturation, the less dissolves.", "With the Au on Pt, relaxing moves the nearest atoms: 4 Al by 0.08 Å outwards on average; 3 Ca by 0.03 Å outwards on average. The Au stays on the site, and as nearest neighbours has 4 Al at 2.65 to 2.75 Å and 5 Ca at 3.01 to 3.13 Å. By the cell's stress and the host's bulk modulus, each atom of Au would swell the crystal by 4.5 Å³, or 23% of a mean atom's volume. This state has no moments, and no run started with one on the solute.", "On Al the Au would change the volume by +3.4 Å³, and has 4 Pt at 2.83 Å, 6 Ca at 3.10 to 3.18 Å and 2 Al at 3.31 Å. On Ca it would change the volume by −10.7 Å³, and has 5 Pt at 2.92 to 3.16 Å, 6 Al at 2.92 to 3.54 Å and 3 Ca at 3.43 Å.", "No site between the atoms was calculated. Each cell was relaxed again after the Au had been pushed 0.3 Å off its place, so that no symmetry could hold it. That gained no more than 0.02 eV. A lower form may still have been missed. Zero-point motion and the entropy of vibrations are left out.", "The remaining notes are on the crystal's structure and ground state.", "Learned potentials relaxed some other structures of this formula and put them higher, and DFT didn't calculate them, so one may still be lower."]}, "run_times": {"this_property": ["Choice of a supercell: 3 s on 16 vCPUs (AMD EPYC).", "r²SCAN single point, 9 runs: from 13 s (12 atoms, 768 k-points) to 2.3 min (48 atoms, 192 k-points) on 16 vCPUs (AMD EPYC), summing to 9.8 min.", "r²SCAN relaxation in a fixed cell, 9 runs (48 atoms, 16 k-points): from 25 s (4 steps) to 44 s (5 steps) on 16 vCPUs (AMD EPYC), summing to 5.1 min.", "Together these used 4.0 vCPU-hours.", "Its runs, timed or not, include those on the perfect crystal, but not any shared ones behind its elements' energies and its competing phases."]}}